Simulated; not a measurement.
{"formula": "AuTe2S", "space_group": "P-1", "property": "band gap", "method": {"name": "HSE06, without phonons or spin–orbit coupling, but for the values that name the coupling", "program": "dft", "known_error": "In our tests HSE06 closed several narrow gaps, of up to 0.3 eV, and an optical one of 0.75 eV. A zero can also be false where the real crystal has a lower symmetry."}, "notes": ["The calculation keeps the crystal's symmetry, so it could miss a gap that needs orbitals or charges to order, or atoms to pair."], "structure": {"cell": {"a": 4.105, "b": 6.654, "c": 8.613, "alpha": 106.85, "beta": 95.83, "gamma": 105.03}, "sites": [["Au", "2i", 0.1124, 0.2566, 0.0733], ["Te", "2i", 0.2982, 0.6941, 0.7063], ["Te", "2i", 0.516, 0.2215, 0.85], ["S", "2i", 0.1836, 0.2847, 0.6143]], "relaxed_in": "r²SCAN+rVV10", "starting_structure": "a calculated one from the Alexandria database"}, "values": {"band_gap_eV": 0.0, "band_gap_with_spin_orbit_eV": 0.0}, "ground_state": {"method": "r²SCAN+rVV10", "program": "dft", "energy_above_hull_meV_per_atom": 121, "band_gap_eV": 0.0, "band_gap_with_spin_orbit_eV": 0.0, "magnetic_order": "none"}, "notes_on_the_results": {"notes": ["When HSE06 is made self-consistent with spin–orbit coupling, there is still no gap."]}, "run_times": {"this_property": ["HSE06 single point with band energies (8 atoms, 84 k-points, bands at 10 k-points): 32 s on 16 vCPUs (AMD EPYC).", "r²SCAN+SOC single point with band energies (8 atoms, 160 k-points, with a search for the band edges over many further k-points): 30 s on 16 vCPUs (AMD EPYC).", "HSE06+SOC single point with band energies (8 atoms, 84 k-points, bands at 2 k-points): 2.5 min on 32 vCPUs (AMD EPYC).", "r²SCAN single point (8 atoms, 48 k-points): 9 s on 4 vCPUs (AMD EPYC).", "r²SCAN single point (8 atoms, 480 k-points): 18 s on 16 vCPUs (AMD EPYC).", "r²SCAN single point with band energies (8 atoms, 240 k-points, bands at 594 k-points): 21 s on 16 vCPUs (AMD EPYC).", "Together these used 1.8 vCPU-hours."]}}